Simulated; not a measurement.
{"formula": "V2O2F3", "space_group": "Cc", "property": "band gap", "method": {"name": "HSE06, without phonons or spin–orbit coupling", "program": "dft", "known_error": "In our tests on seven magnetic oxides of Ti or V, HSE06's gap was 0.9 to 2.2 eV wider than the measured one."}, "notes": ["Whether the gap is direct is judged in the zone of the magnetic cell, which is twice as large as the crystal's primitive cell and folds its bands.", "HSE06 can hold up moments and open a false gap in a compound that is really a metal, as many with one d electron or a mixed valence are.", "The remaining notes are on the crystal's structure and ground state.", "r²SCAN+U can choose the wrong magnetic order, or give one to a crystal that really has none."], "caution": "The crystal's structure or ground state is in some doubt; see the notes after the results.", "values": {"band_gap_eV": 2.11, "gap_type": "indirect, but nearly direct", "least_direct_gap_eV": 2.12, "sizes_of_the_largest_moments_within_atomic_spheres_μB": {"V": 1.43, "O": 0.11}}, "structure": {"cell": {"a": 9.677, "b": 5.036, "c": 7.126, "beta": 110.75}, "sites": [["V", "4a", 0, 0.0128, 0], ["V", "4a", 0.0907, 0.4866, 0.2395], ["O", "4a", 0.0036, 0.1676, 0.2675], ["O", "4a", 0.0794, 0.3133, 0.9754], ["F", "4a", 0.1736, 0.1841, 0.656], ["F", "4a", 0.2947, 0.389, 0.3687], ["F", "4a", 0.4174, 0.1865, 0.0814]], "relaxed_in": "r²SCAN+U (U = 1 eV on V)", "starting_structure": "a calculated one from the Alexandria database"}, "ground_state": {"method": "r²SCAN+U", "program": "dft", "energy_above_hull_meV_per_atom": 40, "band_gap_eV": 0.93, "magnetic_order": "antiferromagnetic"}, "notes_on_the_results": {"notes": ["The remaining notes are on the crystal's structure and ground state.", "Another structure of this formula, one built by analogy with a form of Nb₂O₂F₃, in space group C2/c, lies 29 meV per atom below the crystal."]}, "run_times": {"this_property": ["HSE06 single point with band energies (28 atoms, 24 k-points, bands at 10 k-points, spin-polarised): 1.8 min on 16 vCPUs (AMD EPYC)."]}}